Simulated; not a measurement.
{"formula": "Ba2LaAlS5", "space_group": "Cmc2_1", "property": "large polarons", "method": {"name": "r²SCAN+rVV10, by Fröhlich's model and Feynman's solution of it, from the band masses, the Born charges and the vibrations at Γ, with the response to a field in r²SCAN", "program": "dft", "known_error": "In our tests on six simple semiconductors and halides, the electrons' coupling lay within 20% of the value that follows from measurements in five (listed by Devreese, arXiv:cond-mat/0004497) and was half of it in CuCl (whose measured phonon we took from memory), and holes, edges of d or f bands and compounds of Pb, Bi or Po weren't tested."}, "notes": ["Masses are in electron masses, at the polar phonons' energy from each band edge, and α is the Fröhlich coupling. The model leaves out short-range forces, which can trap a carrier whatever its α.", "Here k is in the reciprocal vectors of the cell that is given.", "The remaining notes are on the crystal's structure and ground state.", "The gap in r²SCAN+rVV10 is typically 20 to 30% too narrow, by our tests."], "structure": {"cell": {"a": 4.134, "b": 18.128, "c": 13.079}, "sites": [["Ba", "4a", 0, 0.1143, 0], ["Ba", "4a", 0, 0.1282, 0.3484], ["La", "4a", 0, 0.1989, 0.6514], ["Al", "4a", 0, 0.4487, 0.2668], ["S", "4a", 0, 0.0317, 0.6791], ["S", "4a", 0, 0.2954, 0.0054], ["S", "4a", 0, 0.3263, 0.3079], ["S", "4a", 0, 0.35, 0.6723], ["S", "4a", 0, 0.4938, 0.9145]], "relaxed_in": "r²SCAN+rVV10", "starting_structure": "a calculated one from the Alexandria database"}, "values": {"electron_frohlich_coupling": 1.89, "electron_polaron_binding_meV": 63, "electron_polaron_mass_m_e": 0.81, "hole_frohlich_coupling": 2.96, "hole_polaron_binding_meV": 102, "hole_polaron_mass_m_e": null, "mean_longitudinal_polar_phonon_meV": 33}, "ground_state": {"method": "r²SCAN+rVV10", "program": "dft", "energy_above_hull_meV_per_atom": 45, "magnetic_order": "none"}, "notes_on_the_results": {"notes": ["ε∞ is 4.88 and ε₀ is 11.6, and 1/ε∞ − 1/ε₀, as a mean over directions, is 0.119. The longitudinal polar modes that screen most lie between 16 and 51 meV. One mean stands for them only roughly.", "Electrons, at the zone-boundary point k = (0, 1, 0): the conductivity mass is 0.55, and α uses ⟨√m⟩² = 0.58. Summed over the polar modes, α is 1.89, and with a mean phonon of 33 meV the length √(ħ/2mω) is 14.2 Å. The polaron is bound by 63.1 meV, and its mass is 0.81. By direction and band, the masses run from about 0.36 to 1.2 or more, so one mass stands for them only roughly.", "Holes, at Γ: the conductivity mass is 1.1, and α uses ⟨√m⟩² = 1.4. Summed over the polar modes, α is 2.96, and with a mean phonon of 33 meV the length √(ħ/2mω) is 9.0 Å. The polaron is bound by 102 meV, and its mass is 2.8. With the band's anisotropy, the coupling adds to the polaron's mass, to first order, as α = 4.53 would in a round band. By direction and band, the masses run from about 0.32 to 5.0 or more, so one mass stands for them only roughly. The band is no ellipsoid, and by a rough estimate its warping could change the polaron's mass by over a fifth. So the polaron's mass counts as no value.", "Each band within 0.12 eV of an edge is calculated out to 0.4 Å⁻¹ from it, and interpolated smoothly between the calculated directions. The conductivity mass is from the carriers' mean squared speed in those bands, by Boltzmann's weights. Their kT is set to two fifths of the phonons' energy, so that a parabolic band's current would be carried at that energy.", "For the coupling and the range of masses, a band is taken as a parabola in each direction, which understates α and the polaron's mass where it flattens further out. Where it doesn't reach the phonons' energy, the parabola is fitted where it comes nearest to that, and is rough. In the coupling, a split-off band counts by its Boltzmann factor at 300 K, or is left out if it's over 0.04 eV away and flat in some direction. A polaron's mass is the conductivity mass times the factor that Feynman's whole solution gives for the ellipsoid that best fits its band."]}, "run_times": {"this_property": ["r²SCAN+rVV10 finite-difference Γ-point phonons with their ground state (18 atoms, 40 k-points): 2.1 min on 16 vCPUs (AMD EPYC).", "r²SCAN DFPT permittivity and Born charges with their ground state (18 atoms, 40 k-points, further k-points of its own for the field's response): 27 s on 16 vCPUs (AMD EPYC).", "r²SCAN+rVV10 single point with band energies, 2 runs (18 atoms, 20 k-points, bands at 56 k-points): 12 to 18 s each on 16 vCPUs (AMD EPYC).", "r²SCAN+rVV10 single point with band energies (18 atoms, 20 k-points, bands at 169 k-points): 5.5 min on 4 vCPUs (Intel Xeon).", "Together these used 71 vCPU-minutes."]}}